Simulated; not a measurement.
{"formula": "Ca2Ag4Al5", "space_group": "Immm", "property": "Bader charges", "method": {"name": "r²SCAN, with Bader's analysis of the density", "program": "our DFT code", "known_error": "In our tests on over 100 crystals, our DFT code's and VASP's mean charges of an element differed by 0.01 e in the median, and by about 0.3 e at most, in perchlorates, where our DFT code's match a calculation with all the electrons."}, "notes": ["Sites are numbered by element in the order of the structure's list, and are given only where an element's atoms differ by 0.05 e or more.", "A Bader charge is not an oxidation state: in a salt it's usually smaller, and in an alloy it also counts how the atoms share the space.", "Our own script averages the atoms' charges, and gives any maximum of the density on a bond between two like atoms of a non-metal or metalloid to those atoms.", "Electrons between the atoms, as in an electride, count as an atom's unless the density has a maximum there."], "structure": {"cell": {"a": 5.39, "b": 8.853, "c": 9.346}, "sites": [["Ca", "4g", 0, 0.2371, 0], ["Ag", "8l", 0, 0.2499, 0.3318], ["Al", "2b", 0, 0.5, 0.5], ["Al", "8m", 0.2511, 0, 0.2666]], "relaxed_in": "r²SCAN", "starting_structure": "a calculated one from the Alexandria database"}, "values": {"mean_charges_e": {"Ca": 1.39, "Ag": -1.26, "Al": 0.45}, "charges_of_unlike_sites_e": {"Al1": 0.21, "Al2": 0.52}, "mean_basin_volumes_Å3": {"Ca": 14.3, "Ag": 25.9, "Al": 18.1}}, "ground_state": {"method": "r²SCAN", "program": "our DFT code", "energy_above_hull_meV_per_atom": 61, "magnetic_order": "none"}, "run_times": {"this_property": ["Our DFT code, r²SCAN single point with Bader charges (11 atoms, 500 k-points): 6 s on 16 vCPUs (AMD EPYC)."]}}